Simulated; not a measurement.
{"formula": "Na2(NH3)8P3H3", "space_group": "P2_1/m", "property": "band gap", "method": {"name": "HSE06, without phonons or spin–orbit coupling, but for the values that name the coupling", "program": "dft", "known_error": ""}, "notes": ["HSE06's band edges were sought on its k-mesh, at points where the ground state's bands lie at or near their edges, and where its own levels pointed to a narrower gap. So a place that symmetry doesn't fix is usually taken from those bands, and is only rough.", "Coordinates of k are in the reciprocal axes of the conventional cell."], "values": {"band_gap_eV": 3.36, "gap_type": "indirect", "valence_top_at": "zone-boundary point k = (0.5, 0, −0.5)", "conduction_bottom_at": "near k = (0.16, 0, 0.23)", "least_direct_gap_eV": 3.4, "least_direct_gap_at": "near k = (0.16, 0, 0.23)", "band_gap_with_spin_orbit_eV": 3.36}, "structure": {"cell": {"a": 7.223, "b": 10.07, "c": 10.408, "beta": 95.47}, "sites": [["Na", "2e", 0.1253, 0.25, 0.0024], ["Na", "2e", 0.1637, 0.25, 0.5483], ["P", "2e", 0.4853, 0.25, 0.2583], ["P", "4f", 0.333, 0.0668, 0.2026], ["N", "2e", 0.4221, 0.25, 0.7208], ["N", "2e", 0.783, 0.25, 0.9943], ["N", "2e", 0.8674, 0.25, 0.6548], ["N", "2e", 0.9847, 0.25, 0.3328], ["N", "4f", 0.1458, 0.0611, 0.8501], ["N", "4f", 0.2393, 0.0095, 0.5358], ["H", "2e", 0.3526, 0.25, 0.8012], ["H", "2e", 0.4537, 0.25, 0.3915], ["H", "2e", 0.7248, 0.25, 0.0799], ["H", "2e", 0.7625, 0.25, 0.5823], ["H", "2e", 0.844, 0.25, 0.3084], ["H", "4f", 0.0353, 0.0019, 0.8655], ["H", "4f", 0.035, 0.1704, 0.2862], ["H", "4f", 0.1577, 0.6693, 0.2902], ["H", "4f", 0.1385, 0.0747, 0.7529], ["H", "4f", 0.1469, 0.5665, 0.5373], ["H", "4f", 0.263, 0.0066, 0.8725], ["H", "4f", 0.2715, 0.6697, 0.0554], ["H", "4f", 0.2907, 0.0052, 0.4477], ["H", "4f", 0.3476, 0.513, 0.6026], ["H", "4f", 0.4441, 0.0378, 0.0995], ["H", "4f", 0.5054, 0.1679, 0.7281]], "relaxed_in": "r²SCAN+rVV10", "starting_structure": "a measured one from the Crystallography Open Database"}, "ground_state": {"method": "r²SCAN+rVV10", "program": "dft", "energy_above_hull_meV_per_atom": 0, "band_gap_eV": 2.71, "magnetic_order": "none"}, "notes_on_the_results": {"notes": ["Spin–orbit coupling doesn't change the gap in r²SCAN on this structure, and so is taken not to change HSE06's.", "The remaining notes are on the crystal's structure and ground state.", "Its volume ends 7% smaller than in the measured structure from which it began. The calculation leaves out thermal and zero-point expansion."]}, "run_times": {"this_property": ["HSE06 single point with band energies (80 atoms, 12 k-points, bands at 8 k-points): 39 s on 32 vCPUs (Intel Xeon).", "r²SCAN single point, 2 runs (80 atoms): 6 s (16 k-points) and 19 s (54 k-points) on 16 vCPUs.", "r²SCAN single point with band energies, 3 runs (80 atoms, 16 k-points): from 11 s (bands at 33 k-points) to 25 s (bands at 61 k-points) on 16 vCPUs, summing to 47 s.", "r²SCAN+SOC single point with band energies (80 atoms, 16 k-points, with a search for the band edges over many further k-points): 22 s on 16 vCPUs (AMD EPYC).", "Together these used 46 vCPU-minutes.", "Of these, the runs added for a study of the band edges with spin–orbit coupling (methods run: r²SCAN, r²SCAN+SOC) used 25 vCPU-minutes.", "A calculation may also rest on runs that weren't added for it."]}}